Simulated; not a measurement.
{"property": "binding of a point defect to a dislocation", "host": "CdTe", "host_structure": "zinc-blende", "dislocation": "30° Shockley partial", "burgers_vector": "1/6⟨112⟩, 2.68 Å long", "line": "⟨110⟩", "glide_plane": "{111}", "core": "Cd core", "form": "glide set, unreconstructed", "defect": "Li in place of Cd", "series": ["Substitutes for Cd, and its vacancy, at the 30° Shockley partial (Cd core) in CdTe, by defect", "Li in place of Cd at the dislocations of CdTe, by dislocation"], "definition": "The defect's energy in the perfect crystal less that at its best place found at the core, each over the same cell without it, so that a positive value means attraction. The defect is defined by the atoms added and removed, and may take any shape. The main value has the Fermi level at the middle of each method's own gap, and on each side the charge that HSE06 makes stable there, among those found. The cores' own bands keep their filling.", "cell": "A periodic cell of 576 atoms, 18.5 Å long along the line, has two straight dislocations of opposite sign, joined by a ribbon of intrinsic stacking fault. Each lies 22 Å from the nearest other, and the cell was strained to cancel its mean stress, except along the line. The two cores are chemically unlike, and can carry opposite charges, which shifts each one's electrostatic potential. One dislocation takes the defect.", "method": "Plane-wave PAW DFT in our DFT code, at 0 K, with no vibrations or spin–orbit coupling. Every run has a cutoff of 330 eV (the middle of its fade, and below the program's default for many elements), with our DFT code's larger frozen core for Cd and Te, and Gaussian smearing of 0.01 eV. r²SCAN relaxed the structures, at its own lattice. The values in HSE06 and a dielectric-dependent r²SCAN hybrid (13.3% exact exchange, which is 1/ε∞ in r²SCAN) are single points on those. Each supercell's energy follows our DFT code's search for lower electronic states, magnetic ones included. The reference is a perfect supercell of 576 atoms with the same length along the line. Forces are under 0.02 eV/Å, at the k-point (¼, ¼, ¼). Charged cells have Kumagai and Oba's correction, with r²SCAN's static permittivity (a mean of 10.7), and the two cells are aligned by the potential at the atoms farthest from the cores. A charge counts only where our own test finds its carriers bound to the defect, and not spread through the cell or along a core. A carrier that only a hybrid's own relaxation would trap is missed.", "search": "At the core the learned potential PET-MAD made 56 relaxations, from unlike sites and from random leaps. At each charge of the main search another learned potential relaxed 36 starts. DFT relaxed 9 structures: the lowest of those and some sites picked for their strain or bonding, and at other charges its own lowest. The perfect crystal was searched likewise, with 5 in DFT.", "known_errors": "This kind of calculation missed its small check against measurements. In Si, r²SCAN binds neutral O 44% and neutral B 90% more strongly than measured, and neutral Au 53% more weakly, though measurements average over sites. A weaker check of sites, mostly against images of nitride alloys, passed with 9 of 10: in eight cases in GaN, AlN and diamond (four from one experiment) r²SCAN puts the solute on the observed side of the core, as its size alone would, and in GaN it picks the dislocation that gathers more Al, but not the one that gathers more Mg. Binding energies in other hosts, and the charge levels, are unchecked. In 15 repeats, a cell with 1.8 times the atoms changed r²SCAN's binding by 0.025 eV (3%) on average, and by up to 0.08 eV (20%) for a charged dopant in GaAs. In 5, a longer line changed it by 0.016 eV (1%) on average. In 29 random cases, two searches from different seeds, one twice as wide and neither with exchanges of atoms, gave main values within 0.05 eV in 25. For a vacancy and an interstitial in SiC they differed by 0.6 and 0.7 eV (19 and 66%). In 6 cases the energy at some charge differed by over 0.1 eV, so the other charges and the levels are less sure. On 67 bindings in 14 semiconductors, r²SCAN in VASP differed by 0.024 eV (2%) on average, and at most by 0.18 eV (43%), for Cu in InP. That leaves out five in which VASP ended in another spin state, and those in which it gave no value. In 58 tests of r²SCAN, PBEsol and RPBE on small cells, these settings gave forces within 0.5% of those at 600 eV with the default cores.", "doubts": ["A charged defect's binding here includes the electrostatic potential of a charged line, which depends on the distance to the other core, and in a real crystal on its screening."], "charge": {"at_the_core": -1, "in_the_perfect_crystal": -1}, "binding_energy_eV": {"r²SCAN": 0.58, "HSE06": 0.6, "dielectric-dependent r²SCAN hybrid": 0.61}, "agreement": "All find attraction. They span 0.03 eV, or 5% of their mean size.", "by_charge": {"+1": {"r²SCAN at the core": "leaves holes in a band", "r²SCAN in the perfect crystal": "leaves holes in a band"}, "0": {"r²SCAN at the core": "leaves holes in a band", "r²SCAN in the perfect crystal": "leaves holes in a band"}, "−1": {"r²SCAN at the core": "3 Te at 2.65–2.66 Å, 0.0 μB", "r²SCAN in the perfect crystal": "4 Te at 2.75 Å, 0.0 μB", "binding_eV": {"r²SCAN": 0.58, "HSE06": 0.6}}}, "charge_levels": {"about": "Transitions between the charges that count, in eV above the perfect crystal's valence edge, so with no shallow, hydrogen-like ones. HSE06 has only the charges that r²SCAN makes stable, or nearly so, in or near its gap, at the core or in the crystal. The core's are given only within the window in which the clean core stays neutral, as judged by the clean array's bands and by opening or forming a bond to trap two carriers, with like trials of one.", "r²SCAN": {"crystal's_gap": 1.17, "in_the_perfect_crystal": "none found", "window": [0.36, 1.12], "at_the_core": "none found", "binding_eV_with_the_Fermi_level_at_the_window's_ends": [0.58, 0.58]}, "HSE06": {"crystal's_gap": 1.52, "in_the_perfect_crystal": "none found", "window": [0.38, 1.46], "at_the_core": "none found", "binding_eV_with_the_Fermi_level_at_the_window's_ends": [0.6, 0.6]}}, "by_place": {"about": "r²SCAN's binding at each unlike place that it relaxed, with the charge −1 there and in the perfect crystal.", "columns": ["x from the core's middle (Å)", "y", "the clean site's volume (% over the crystal's)", "nearest atoms", "binding (eV)"], "rows": [[0.0, 0.1, 15.4, "3 Te at 2.65–2.66 Å", 0.58], [3.7, -0.1, -1.5, "4 Te at 2.72–2.84 Å", 0.39], [-1.3, 3.8, -2.0, "4 Te at 2.70–2.76 Å", 0.31], [-11.4, -11.5, 0.0, "4 Te at 2.75 Å", 0.01, "between the dislocations"]]}, "structures_in_r²SCAN": {"about": "Of the main states. Atoms are given in Å from the guest, with z along the line, and at the core y normal to {111}. The crystal's nearest neighbours are 2.84 Å apart. A Löwdin charge depends on its basis, and suits only a comparison of the two places.", "clean_core": {"period_ang": 4.64, "in_9.27_ang_of_line": {"rings_of_3_4_5_or_7_atoms": {}, "atoms_without_their_four_usual_neighbours": {"Cd bonded to 3 Te": 2}}, "shortest_and_longest_bonds_ang": {"Cd–Te": [2.75, 2.91]}, "least_and_greatest_bond_angle_deg": [93, 125]}, "at_the_core": {"ang_from_the_core's_middle": 0.1, "side": "level with its middle", "clean_site's_Voronoi_volume_percent_over_the_crystal's": 15.4, "clean_site's_neighbours": {"Te": 3}, "electron's_potential_energy_at_the_clean_site_over_the_far_atoms'_eV": -0.72, "nearest_atoms": "3 Te at 2.65–2.66 Å", "ang_off_its_site": 0.04, "host_atoms_that_moved_over_0.3_bonds": 0, "Lowdin_charge_e": 0.59, "moment_added_to_the_cell_muB": 0.0, "charge_correction_eV": 0.06, "atoms": ["Li 0.00 0.00 0.00", "Te 0.01 2.65 0.08", "Te -2.27 -1.18 0.72", "Te 2.27 -1.19 -0.70", "Cd -3.68 -0.24 -1.55", "Cd 3.68 -0.24 1.58", "Cd -1.35 3.68 -2.13", "Cd 2.62 3.63 -0.21", "Cd -1.34 3.66 2.32", "Cd 0.01 0.02 -4.56", "Cd -2.08 -4.00 0.92", "Cd -0.02 0.02 4.61", "Cd 2.12 -4.02 -0.94", "Cd 3.76 -0.25 -2.89", "Te -2.36 -1.22 -3.95", "Cd -3.76 -0.24 2.91", "Te 2.35 -1.22 3.97", "Te -3.94 2.57 -1.98"]}, "in_the_perfect_crystal": {"nearest_atoms": "4 Te at 2.75 Å", "ang_off_its_site": 0.01, "host_atoms_that_moved_over_0.3_bonds": 0, "Lowdin_charge_e": 0.58, "moment_added_to_the_cell_muB": 0.0, "charge_correction_eV": 0.06, "atoms": ["Li 0.00 0.00 0.00", "Te 1.29 -0.92 -2.24", "Te -2.59 -0.92 0.00", "Te 0.00 2.75 0.00", "Te 1.29 -0.92 2.25", "Cd 2.61 3.76 0.00", "Cd 3.95 -0.03 -2.32", "Cd -1.30 3.76 2.26", "Cd -2.68 -3.71 0.00", "Cd 3.94 -0.03 2.33", "Cd -1.30 3.77 -2.26", "Cd -3.99 -0.03 -2.26", "Cd -3.99 -0.03 2.26", "Cd 1.34 -3.72 -2.32", "Cd 0.04 -0.03 -4.58", "Cd 0.04 -0.03 4.59", "Cd 1.34 -3.71 2.33"]}}, "run_times": ["r²SCAN relaxation of the host alone in the dipole's cell, with a search for lower electronic states, in our DFT code (576 atoms): 81 s on one H200.", "a search of a defect's sites and shapes, with the learned potential PET-MAD, 2 runs (576 atoms): 124 to 300 s each on 16 vCPUs (AMD EPYC, Intel Xeon).", "r²SCAN relaxation of the defect in the dipole's cell, with a search for lower electronic states, in our DFT code, 9 runs (576 atoms): 68 to 505 s each on one H100.", "relaxations with a learned potential, and not DFT, 6 runs (576 atoms): 3 to 10 s each on one shared H100.", "HSE06 single point of the defect in the dipole's cell, with a search for lower electronic states, in our DFT code, 2 runs (576 atoms): 178 to 179 s each on one H100.", "HSE06 single point of the host alone in the dipole's cell, with a search for lower electronic states, in our DFT code (576 atoms): 143 s on one H200.", "r²SCAN relaxation of carriers that the clean core traps, in the dipole's cell, with a search for lower electronic states, in our DFT code, 2 runs (576 atoms): 77 to 381 s each on one H200.", "r²SCAN relaxation of carriers that the clean core traps, in the dipole's cell, with a search for lower electronic states, in our DFT code, 4 runs (576 atoms): 81 to 231 s each on one H100.", "dielectric-dependent r²SCAN hybrid single point of the defect in the dipole's cell, with a search for lower electronic states, in our DFT code (576 atoms): 240 s on one H100.", "dielectric-dependent r²SCAN hybrid single point of the host alone in the dipole's cell, with a search for lower electronic states, in our DFT code (576 atoms): 204 s on one H200.", "r²SCAN relaxation of the host alone in the perfect supercell, with a search for lower electronic states, in our DFT code (576 atoms): 61 s on one H100.", "r²SCAN relaxation of the defect in the perfect supercell, with a search for lower electronic states, in our DFT code, 5 runs (576 atoms): 70 to 87 s each on one H100.", "HSE06 single point of the defect in the perfect supercell, with a search for lower electronic states, in our DFT code (576 atoms): 179 s on one H100.", "HSE06 single point of the host alone in the perfect supercell, with a search for lower electronic states, in our DFT code (576 atoms): 135 s on one H200.", "dielectric-dependent r²SCAN hybrid single point of the defect in the perfect supercell, with a search for lower electronic states, in our DFT code (576 atoms): 237 s on one H100.", "dielectric-dependent r²SCAN hybrid single point of the host alone in the perfect supercell, with a search for lower electronic states, in our DFT code (576 atoms): 201 s on one H200."]}